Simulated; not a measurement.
{"formula": "Rb4CdNp3O12", "space_group": "Im-3m", "property": "band gap", "method": {"name": "HSE06, without phonons or spin–orbit coupling", "program": "dft", "known_error": "We have no test on such magnets, and in our tests on four magnetic dioxides of actinides HSE06 missed the measured gap by 0.3 eV on average."}, "notes": ["Spin–orbit coupling, which is left out, splits a partly filled f shell, and may change this gap markedly.", "The remaining notes are on the crystal's structure and ground state.", "A partly filled 5f shell has several states in r²SCAN, and a calculation can end in one that is up to 0.1 eV per atom above the lowest, with another gap and another ranking of the magnetic orders.", "The ground state's moments on neptunium are the spins alone, without the orbital moments that spin–orbit coupling brings. The real moments on neptunium, and their order, may be quite different, or they may vanish.", "r²SCAN puts the filled 5f levels of neptunium too high and the empty ones too low, so the real gap may be much wider than r²SCAN's, as it was by 1.5 to 2 eV in our tests of three dioxides.", "r²SCAN can choose the wrong magnetic order, or give one to a crystal that really has none."], "caution": "The crystal's structure or ground state is in some doubt; see the notes after the results.", "values": {"band_gap_eV": 3.39, "gap_type": null, "least_direct_gap_eV": null, "band_gap_with_spin_orbit_eV": null}, "structure": {"cell": {"a": 8.583}, "sites": [["Rb", "8c", 0.25, 0.25, 0.25], ["Cd", "2a", 0, 0, 0], ["Np", "6b", 0, 0.5, 0.5], ["O", "12d", 0.25, 0, 0.5], ["O", "12e", 0.2744, 0, 0]], "relaxed_in": "r²SCAN", "starting_structure": "a calculated one from the Alexandria database"}, "ground_state": {"method": "r²SCAN", "program": "dft", "energy_above_hull_meV_per_atom": 0, "band_gap_eV": 1.72, "band_gap_with_spin_orbit_eV": 1.19, "magnetic_order": "antiferromagnetic"}, "notes_on_the_results": {"notes": ["Whether the gap is direct is left open, since the calculated cell, of 40 atoms, is nearly 8 copies of a smaller one, whose bands it folds together.", "HSE06 with spin–orbit coupling isn't set up here for magnets. The change that the coupling makes in r²SCAN would leave a gap of 2.86 eV, but what it does to this partly filled shell there needn't hold in HSE06.", "The remaining notes are on the crystal's structure and ground state.", "The ground state's band edges weren't searched for again with spin–orbit coupling, so its gap with that may be too wide."]}, "run_times": {"this_property": ["HSE06 single point with band energies, 2 runs (40 atoms, 3×3×3 k-mesh, bands at 3 k-points, spin-polarised): 6.7 to 7.5 min each on 32 vCPUs (Intel Xeon).", "PBEsol+U single point, 2 runs (40 atoms, 4 k-points, spin-polarised): 10 to 30 s each on 4 vCPUs.", "PBEsol+U search for the lowest filling of the orbitals (40 atoms, 4 k-points, spin-polarised, light settings): 15 s on 4 vCPUs (AMD EPYC).", "Together these used 7.6 vCPU-hours."]}}